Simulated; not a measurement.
{"formula": "Pb3O2(SeO3)", "space_group": "Cmc2_1", "property": "lattice thermal conductivity", "of": {"temperature_K": 300}, "method": {"name": "the phonons' Boltzmann equation with three-phonon, four-phonon and isotope scattering, and wave-like tunnelling between branches, on forces from r²SCAN+rVV10", "program": "The DFT code, phono3py 4.13 and FourPhonon 1.3, with our own scripts for the force constants", "known_error": "Our test against measurement left out runs that failed such a check."}, "notes": ["An element's sites are numbered in the order in which the structure lists them.", "Wavevectors q are in the reciprocal axes of the conventional cell.", "The vibrations are calculated without spin–orbit coupling, which can shift them with such heavy atoms.", "The remaining notes are on the crystal's structure and ground state.", "The gap in r²SCAN+rVV10 is typically 20 to 30% too narrow, by our tests.", "With spin–orbit coupling a gap in r²SCAN+rVV10 is usually too narrow, so it needn't be nearer the real one than the gap without."], "caution": "Some of these results are doubtful; see the notes after them.", "structure": {"cell": {"a": 10.523, "b": 10.64, "c": 5.728}, "sites": [["Pb", "4a", 0, 0.1182, 0], ["Pb", "8b", 0.2469, 0.1146, 0.4993], ["Se", "4a", 0, 0.3721, 0.5542], ["O", "4a", 0, 0.2198, 0.4664], ["O", "8b", 0.1284, 0.4308, 0.4063], ["O", "8b", 0.134, 0.0026, 0.2364]], "relaxed_in": "r²SCAN+rVV10", "starting_structure": "a measured one from the Crystallography Open Database"}, "values": {"conductivity_W_per_m_K": null}, "ground_state": {"method": "r²SCAN+rVV10", "program": "dft", "energy_above_hull_meV_per_atom": 0, "magnetic_order": "none"}, "notes_on_the_results": {"notes": ["The conductivity isn't settled, since much of the heat would pass by tunnelling between modes, which this method overestimates in a crystal of weakly bound layers, chains or molecules.", "The solution itself came to 0.90 W/(m K), as a mean over directions. That and the figures below may be far off, and count as no values. The force constants were fitted to the forces in 78 randomly displaced supercells, with Born charges found by perturbation theory with r²SCAN.", "By direction, the solution came to 0.85 W/(m K) along a, 0.61 along b and 1.24 along c. The lowest isn't settled, since much of it is tunnelling between modes, which this method overestimates across weakly bound layers or chains.", "The heat capacity is 1.95 MJ/(m³ K). In displacements as large as classical thermal motion's, the cubic forces are 16% of the harmonic ones. The strongest bonds set that figure, which says little of a loosely held atom. Over all the modes, most of which carry little heat, the phonons' widths are on average 6.0% of their frequencies, and would be 3.5% without four-phonon scattering. Four-phonon collisions make 28% of the scattering of those that carry the heat.", "Half of the heat is carried by phonons below 28 cm⁻¹, and nine tenths below 349, in a spectrum that reaches 793 and whose widest gap runs from 534 to 670. Half is carried by free paths of over 8.4 nm, in modes that hold 0.97% of the heat capacity. Half is carried by phonons that are faster than 1.4 km/s, and half by those that live longer than 5.8 ps. These medians follow whichever modes still carry the heat, so more scattering can raise them.", "By frequency, in steps of 50 cm⁻¹ from zero, the shares of the heat are 66, 10, 3, 3, 0, 5, 2, 1, 3 and 3%, with 2% above 500. By branch, counted from the lowest at each wavevector, the first 6 carry 20, 21, 19, 3, 2 and 2%, and the other 48 together 33%.", "These are the 8 modes with the largest shares of the heat on this mesh of 350 wavevectors, each with its number of equivalent wavevectors, its frequency, speed and lifetime, and their joint share: branch 3 at q = (0, 0, 1/7), ×2, 27 cm⁻¹, 3.0 km/s, 16 ps, 3.7%; branch 3 at q = (1/5, 0, 0), ×2, 22 cm⁻¹, 3.4 km/s, 15 ps, 3.0%; branch 3 at q = (0, 1/5, 0), ×2, 15 cm⁻¹, 2.3 km/s, 29 ps, 2.8%; branch 1 at q = (1/5, 0, 0), ×2, 9 cm⁻¹, 1.4 km/s, 69 ps, 2.6%; branch 2 at q = (1/5, 0, 1/7), ×4, 20 cm⁻¹, 2.0 km/s, 17 ps, 2.6%; branch 3 at q = (0, 1/5, 1/7), ×4, 28 cm⁻¹, 2.6 km/s, 9.5 ps, 2.5%; branch 2 at q = (0, 0, 1/7), ×2, 12 cm⁻¹, 1.4 km/s, 46 ps, 2.3%; branch 1 at q = (1/5, 1/5, 0), ×4, 12 cm⁻¹, 1.3 km/s, 39 ps, 2.3%. The modes nearest Γ also stand for the longer waves that the mesh misses, so their shares, and those of the lowest frequencies, depend on the mesh. The four-phonon rates are sampled at random, so the lifetime and share of a mode that is scattered mostly that way can be far off.", "It would be 37% higher without four-phonon scattering, the same with one isotope of each element, and 1% lower by relaxation times, which treat every collision as resisting the flow. Tunnelling between modes gives 27% of it, or 0.24 W/(m K), which is left out of the shares of the heat above. Our own correction for the longest sound waves, which phono3py's mesh samples poorly, gives 11% of the conductivity. In grains of 100 nm, whose walls scatter every phonon, it is 0.79 W/(m K), or 88% as much. That includes 0.24 W/(m K) of tunnelling, which was calculated again with the walls' scattering added to the modes' widths. Of the heat in those grains, tunnelling aside, half is carried below 35 cm⁻¹ and nine tenths below 404, and the lowest three branches carry 53%. Tunnelling isn't calculated again for the mean values without four-phonon scattering and with one isotope of each element, but is held at 0.24 W/(m K).", "By the fitted force constants, the lowest optical mode at Γ is 36 cm⁻¹, with 86% of its kinetic energy on Pb (63% on Pb2 and 22% on Pb1); and the lowest mode of the waves that double the cell, at q = (1/2, 1/2, 0), is 23 cm⁻¹, moving the atoms mostly along c, with 91% of its kinetic energy on Pb (57% on Pb2 and 35% on Pb1). Under 40 cm⁻¹ the fit can be off by tens of cm⁻¹, and can hide a weak instability. A mode can be low because its atoms are heavy, so these shares needn't show which atom is held most loosely.", "At 300 K its phonons are strongly damped. Heat then also shifts their frequencies, which is left out, and can change the value by a third or more.", "A separate calculation of its harmonic spectrum, by frozen waves, found no imaginary mode at its own wavevectors."]}, "run_times": {"this_property": ["Drawing of randomly displaced supercells: 2 s on 4 vCPUs (AMD EPYC).", "r²SCAN+rVV10 single point, 82 runs: from 8 s (54 atoms, 4 k-points) to 35 s (90 atoms, 2×2×2 k-mesh) on 16 vCPUs (AMD EPYC), summing to 21 min.", "r²SCAN DFPT permittivity and Born charges with their ground state (18 atoms, 36 k-points, further k-points of its own for the field's response): 36 s on 16 vCPUs (AMD EPYC).", "phono3py and FourPhonon, phonon Boltzmann transport with three-phonon scattering and randomly sampled four-phonon processes, after a fit of force constants to given forces (18 atoms, 350 three-phonon q-points): 3.7 min on 16 vCPUs (AMD EPYC).", "Together these used 6.6 vCPU-hours."]}}